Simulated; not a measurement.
{"material": "amorphous SiO₂/largely crystalline HfO₂ with an oxide layer of 50% Ba and 50% Mg", "family": "dipole layers between amorphous silica and largely crystalline hafnia", "design": {"dopant": "Ba", "codopant": "Mg", "share": 50}, "added_cations_1e14_per_cm2": {"Ba": 3.63, "Mg": 3.63}, "method": "Learned potentials made this structure. NEP89 quenched the two films, and PET-MAD relaxed them, and then, with every mass set to 25 u, melted the middle of the stack at 5000 K, held it at 3200 K for 4.5 ps, cooled it to 1400 K in 9 ps and then to 100 K, and relaxed it. r²SCAN at 500 eV (PAW, Γ point, dipole correction) then relaxed it for up to 12 steps, towards 0.12 eV/Å. Atoms tagged 0 stayed where the potentials put them, and those tagged 2 moved as one body. The undoped stacks' and crystalline oxides' values were calculated beforehand in the DFT code, with the same PAW files. A threshold shift is the vacuum step of a blank, which is the same stack with a layer of HfO₂, less this stack's.", "check_against_measurements": "This method missed its check: for six elements, differences between mean shifts were 0.32 V off, where 0.25 was allowed and predicting no change gives 0.44. That supports a large change's direction, and not its size. The other quantities are unchecked. No measured shift was compared for Ba.", "limits": "There is no silicon channel, gate metal or fixed charge, and the layer was put at the interface by hand. The potentials have no explicit long-range electrostatics. PET-MAD's energies favour large dipoles more than r²SCAN's do, so it probably exaggerates differences between layers. The slab's free faces can set its gap. The melt's height is fixed by an assumed volume for each oxide, which the added thickness mostly repeats.", "note": "This is one small glass. Its step scatters from glass to glass by 0.6 to 1.2 V, depending on the layer, so only the mean of many is a prediction. A state's shares are as the DFT code divides it among the atoms, and another division would give other shares.", "zero_of_the_shifts": "The blank only adds HfO₂ to HfO₂, which should shift nothing, yet its vacuum step lies 0.26 ± 0.05 V from that of the stack with no layer, for an unknown cause. So the zero of these shifts is unsure by about that much, and those from the blank were mostly more negative than the measured ones.", "threshold_shift_of_all_cells_V": {"mean": -0.983, "standard_error": 0.074, "cells": 128, "mean_from_the_stack_with_no_layer": -0.718}, "r2SCAN": {"vacuum_step_hafnia_less_silica_eV": -0.325, "slab_gap_eV": 4.242, "highest_filled_state_shares": {"O": 0.95, "Si": 0.0, "Hf": 0.04, "Ba": 0.0, "Mg": 0.0}, "lowest_empty_state_shares": {"O": 0.58, "Si": 0.11, "Hf": 0.04, "Ba": 0.15, "Mg": 0.12}, "threshold_shift_V": -0.591, "largest_force_left_eV_per_angstrom": 0.23, "dopants": {"Ba": {"effective_coordination_number": 5.29, "oxygen_bond_angstrom": 2.723, "share_of_its_oxygens_on_Si": 0.64, "share_of_its_oxygens_on_Hf": 0.55}, "Mg": {"effective_coordination_number": 4.31, "oxygen_bond_angstrom": 1.999, "share_of_its_oxygens_on_Si": 0.5, "share_of_its_oxygens_on_Hf": 0.64}}, "Si_O_Si_bridges": 42, "oxygens_on_one_Si": 12, "O_O_bonds": 0}, "structure_from_the_learned_potentials": {"cell_angstrom": [10.5, 10.5, 29.0], "elements": "O O O O O O O O O O Si O O Si O Si O Si Si Si O O Si O Si Si O O O O O O O O O Si Si Si Si O O O O Si Si Si Si O O O O O O Si O Si Si Si O Si Si O O O Si O O O O O O O O O Hf O O Hf O O O O Hf Hf O Hf Hf O O O O O O O Hf Hf Hf O O O Hf O O O O Hf O O O O O Hf Hf O O O O Hf O O O Hf Hf O O Hf Hf O O O Hf O Hf O O Hf Hf O Hf O Hf O O O Ba O O O O Ba O Mg Ba O Mg Ba Mg O Mg O", "tags": "1111110101100110011011001100011111101000000011001010110101000101010000002122121222221111211211111221122111122212122222112121221122222111112122111111111111111111", "positions_angstrom": [[3.811, 5.817, 12.858], [6.181, 9.217, 12.748], [9.927, 4.239, 10.702], [1.541, 0.384, 9.654], [0.824, 2.2, 11.364], [0.16, 3.964, 13.272], [4.453, 9.65, 6.787], [0.079, 0.31, 13.798], [8.537, 1.467, 6.338], [8.985, 6.616, 11.073], [2.908, 5.8, 11.515], [7.376, 3.233, 5.025], [0.946, 4.693, 7.027], [6.542, 0.263, 13.398], [5.828, 10.343, 10.417], [6.876, 3.673, 8.948], [5.668, 2.308, 6.55], [3.881, 1.153, 12.323], [1.902, 1.882, 10.175], [7.638, 4.477, 6.066], [7.486, 4.728, 10.019], [6.946, 2.122, 9.483], [7.037, 1.801, 5.81], [3.736, 7.984, 8.846], [0.596, 0.071, 15.394], [0.011, 10.323, 9.556], [4.227, 7.091, 6.439], [0.634, 2.072, 6.618], [2.06, 8.692, 6.92], [1.904, 7.086, 11.707], [6.297, 0.047, 14.957], [3.88, 5.75, 10.197], [9.92, 10.194, 11.08], [1.972, 4.48, 11.411], [8.597, 5.317, 14.431], [10.15, 5.696, 7.05], [10.204, 5.17, 14.298], [1.544, 3.213, 7.356], [5.978, 0.838, 9.197], [6.539, 0.26, 5.433], [0.088, 8.867, 8.752], [5.784, 6.479, 8.415], [7.687, 3.846, 7.564], [4.573, 2.698, 7.676], [5.185, 9.317, 11.456], [4.716, 6.949, 9.552], [0.469, 8.68, 7.17], [9.09, 5.178, 5.925], [5.317, 7.8, 10.835], [5.279, 3.87, 8.59], [2.062, 0.578, 15.849], [10.352, 9.984, 6.395], [3.364, 1.852, 10.908], [9.476, 10.207, 12.711], [9.738, 0.863, 8.525], [0.572, 3.746, 11.712], [5.798, 6.813, 6.808], [9.019, 5.396, 10.048], [4.536, 1.378, 8.632], [9.944, 0.983, 6.924], [3.575, 8.362, 7.257], [3.797, 9.965, 12.003], [6.461, 5.6, 5.979], [9.95, 0.728, 16.379], [6.073, 9.755, 6.65], [3.108, 1.696, 13.561], [9.519, 5.755, 8.544], [6.605, 8.215, 6.498], [3.15, 3.108, 7.015], [6.627, 10.364, 8.065], [1.504, 2.949, 8.944], [10.481, 7.232, 6.653], [4.602, 1.266, 22.158], [2.838, 7.862, 20.202], [1.1, 7.987, 23.547], [1.097, 9.241, 21.964], [1.49, 7.782, 18.051], [6.348, 5.403, 22.447], [4.595, 2.315, 18.246], [1.102, 6.516, 22.16], [6.348, 4.028, 23.917], [8.096, 9.243, 21.964], [9.849, 5.404, 22.447], [4.601, 2.736, 23.549], [6.276, 5.129, 20.251], [1.058, 3.788, 19.79], [9.879, 1.159, 18.417], [9.815, 5.072, 20.329], [8.099, 6.518, 22.157], [7.99, 5.163, 18.276], [1.194, 2.41, 18.152], [1.103, 3.99, 21.967], [0.419, 4.964, 15.73], [6.31, 10.393, 20.302], [2.866, 6.408, 18.775], [1.077, 8.966, 19.804], [2.806, 1.18, 18.693], [2.851, 1.588, 23.975], [2.849, 4.029, 23.926], [2.934, 10.392, 20.287], [8.099, 3.787, 19.795], [9.845, 1.589, 23.974], [2.851, 6.839, 23.975], [6.335, 2.6, 20.132], [1.121, 10.423, 18.471], [6.136, 6.332, 18.369], [6.657, 6.808, 16.536], [6.349, 9.279, 23.922], [8.1, 1.271, 22.149], [4.6, 6.518, 22.156], [4.588, 10.343, 18.269], [9.847, 0.153, 22.448], [4.596, 3.747, 19.847], [6.348, 6.837, 23.974], [9.849, 6.839, 23.973], [4.606, 9.242, 21.962], [4.597, 3.991, 21.966], [2.849, 0.153, 22.447], [4.462, 7.646, 18.248], [1.176, 5.258, 18.393], [1.098, 1.266, 22.164], [4.609, 9.002, 19.808], [4.601, 7.987, 23.547], [9.819, 10.441, 20.266], [2.85, 9.28, 23.916], [8.099, 2.737, 23.543], [6.333, 1.204, 18.708], [9.789, 7.921, 19.727], [8.1, 3.995, 21.961], [6.354, 1.586, 23.972], [8.099, 7.988, 23.548], [9.848, 4.031, 23.918], [6.352, 0.151, 22.446], [2.893, 5.119, 20.353], [2.826, 2.612, 20.099], [0.856, 7.106, 16.216], [8.179, 9.095, 19.905], [9.2, 8.661, 13.042], [1.099, 2.739, 23.551], [9.488, 7.008, 16.953], [2.85, 5.401, 22.452], [9.844, 9.28, 23.92], [8.017, 10.258, 18.278], [4.471, 5.087, 18.278], [8.271, 9.065, 15.889], [9.854, 2.63, 19.882], [0.495, 8.942, 15.541], [5.525, 1.292, 12.627], [0.421, 6.582, 13.86], [2.39, 3.12, 15.375], [7.999, 2.301, 18.236], [10.446, 7.452, 12.089], [6.951, 6.534, 12.737], [6.554, 7.898, 19.626], [9.839, 6.228, 18.733], [4.096, 9.278, 15.894], [2.422, 6.902, 13.686], [8.087, 0.561, 12.941], [8.24, 5.661, 16.348], [2.755, 7.092, 15.545]]}, "structure_after_r2SCAN": {"cell_angstrom": [10.5, 10.5, 29.0], "elements": "O O O O O O O O O O Si O O Si O Si O Si Si Si O O Si O Si Si O O O O O O O O O Si Si Si Si O O O O Si Si Si Si O O O O O O Si O Si Si Si O Si Si O O O Si O O O O O O O O O Hf O O Hf O O O O Hf Hf O Hf Hf O O O O O O O Hf Hf Hf O O O Hf O O O O Hf O O O O O Hf Hf O O O O Hf O O O Hf Hf O O Hf Hf O O O Hf O Hf O O Hf Hf O Hf O Hf O O O Ba O O O O Ba O Mg Ba O Mg Ba Mg O Mg O", "tags": "1111110101100110011011001100011111101000000011001010110101000101010000002122121222221111211211111221122111122212122222112121221122222111112122111111111111111111", "positions_angstrom": [[3.724, 5.758, 12.846], [6.171, 9.289, 12.804], [9.877, 4.175, 10.59], [1.564, 0.339, 9.593], [0.809, 2.127, 11.262], [0.058, 3.729, 13.127], [4.453, 9.65, 6.787], [0.238, 0.26, 13.578], [8.537, 1.467, 6.338], [8.93, 6.583, 11.074], [2.829, 5.803, 11.488], [7.376, 3.233, 5.025], [0.946, 4.693, 7.027], [6.51, 0.377, 13.399], [5.855, 10.339, 10.417], [6.876, 3.673, 8.948], [5.668, 2.308, 6.55], [3.87, 1.188, 12.317], [1.922, 1.832, 10.121], [7.638, 4.477, 6.066], [7.443, 4.744, 10.01], [6.946, 2.125, 9.482], [7.037, 1.801, 5.81], [3.736, 7.984, 8.846], [0.638, -0.242, 15.134], [0.011, 10.321, 9.535], [4.227, 7.091, 6.439], [0.634, 2.072, 6.618], [2.06, 8.692, 6.92], [1.829, 7.058, 11.757], [6.149, 0.23, 14.945], [3.878, 5.776, 10.221], [9.847, 10.237, 11.008], [1.901, 4.477, 11.356], [8.269, 5.057, 13.924], [10.15, 5.696, 7.05], [9.859, 4.89, 14.024], [1.544, 3.213, 7.356], [5.978, 0.838, 9.197], [6.539, 0.26, 5.433], [0.088, 8.867, 8.752], [5.784, 6.479, 8.415], [7.687, 3.846, 7.564], [4.573, 2.698, 7.676], [5.216, 9.344, 11.485], [4.723, 6.972, 9.56], [0.469, 8.68, 7.17], [9.09, 5.178, 5.925], [5.305, 7.821, 10.855], [5.279, 3.87, 8.59], [1.993, 0.404, 15.812], [10.352, 9.984, 6.395], [3.362, 1.857, 10.882], [9.486, 10.234, 12.642], [9.738, 0.863, 8.525], [0.524, 3.664, 11.579], [5.798, 6.813, 6.808], [8.988, 5.399, 10.039], [4.536, 1.378, 8.632], [9.944, 0.983, 6.924], [3.575, 8.362, 7.257], [3.818, 9.996, 12.014], [6.461, 5.6, 5.979], [9.805, 0.144, 15.991], [6.073, 9.755, 6.65], [3.095, 1.714, 13.557], [9.519, 5.755, 8.544], [6.605, 8.215, 6.498], [3.15, 3.108, 7.015], [6.627, 10.364, 8.065], [1.504, 2.949, 8.944], [10.481, 7.232, 6.653], [4.272, 0.996, 21.617], [2.595, 7.57, 19.65], [0.769, 7.717, 23.006], [0.767, 8.971, 21.423], [1.214, 7.674, 17.597], [6.018, 5.132, 21.906], [4.258, 2.075, 17.676], [0.772, 6.245, 21.618], [6.018, 3.758, 23.376], [7.765, 8.973, 21.423], [9.519, 5.134, 21.906], [4.271, 2.465, 23.008], [5.939, 4.864, 19.696], [0.733, 3.576, 19.236], [9.516, 0.896, 17.964], [9.482, 4.805, 19.827], [7.768, 6.248, 21.616], [7.702, 4.934, 17.8], [0.842, 2.239, 17.592], [0.772, 3.72, 21.426], [-0.328, 4.663, 15.584], [5.993, 10.131, 19.743], [2.592, 6.168, 18.136], [0.82, 8.703, 19.334], [2.463, 0.902, 18.093], [2.521, 1.318, 23.434], [2.518, 3.759, 23.384], [2.661, 10.112, 19.729], [7.763, 3.507, 19.277], [9.514, 1.319, 23.433], [2.521, 6.569, 23.434], [5.997, 2.324, 19.561], [0.761, 10.242, 18.117], [5.829, 6.044, 17.795], [6.373, 6.414, 15.918], [6.018, 9.009, 23.382], [7.769, 1.001, 21.608], [4.269, 6.248, 21.615], [4.295, 10.082, 17.715], [9.516, -0.117, 21.907], [4.25, 3.471, 19.296], [6.018, 6.567, 23.433], [9.519, 6.569, 23.432], [4.275, 8.972, 21.421], [4.266, 3.72, 21.425], [2.518, -0.117, 21.906], [4.2, 7.413, 17.652], [0.78, 5.159, 17.877], [0.768, 0.996, 21.623], [4.313, 8.74, 19.268], [4.27, 7.717, 23.006], [9.41, 10.239, 19.765], [2.519, 9.01, 23.375], [7.769, 2.467, 23.002], [6.009, 0.954, 18.109], [9.498, 7.706, 19.296], [7.769, 3.725, 21.42], [6.024, 1.316, 23.431], [7.768, 7.718, 23.007], [9.517, 3.761, 23.378], [6.021, -0.12, 21.906], [2.568, 4.863, 19.754], [2.475, 2.354, 19.516], [0.491, 6.785, 15.968], [7.856, 8.857, 19.379], [9.224, 8.703, 13.013], [0.769, 2.469, 23.01], [9.12, 6.925, 16.584], [2.52, 5.131, 21.911], [9.514, 9.01, 23.378], [7.711, 10.028, 17.742], [4.18, 4.806, 17.712], [7.927, 8.821, 15.401], [9.54, 2.391, 19.377], [0.94, 8.618, 15.004], [5.525, 1.384, 12.554], [0.201, 6.282, 13.739], [2.139, 3.179, 15.356], [7.691, 2.074, 17.693], [10.339, 7.416, 12.1], [6.425, 5.968, 12.609], [6.283, 7.62, 19.026], [9.412, 6.02, 18.352], [3.868, 9.122, 15.452], [2.213, 6.592, 13.762], [8.094, 0.584, 12.99], [8.068, 5.349, 15.913], [2.387, 6.098, 15.669]]}, "run_times": ["melt and quench of 2 cells with the learned potential PET-MAD, 64 runs (160 atoms): 2,010 to 4,848 s each on 4 vCPUs (AMD EPYC, Intel Xeon).", "r²SCAN relaxation, 128 runs (160 atoms): 110 to 1,041 s each on 16 vCPUs (AMD EPYC, Intel Xeon).", "HSE06 single point, 4 runs (160 atoms): 398 to 559 s each on 16 vCPUs (AMD EPYC)."]}